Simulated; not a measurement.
{"formula": "SrMgF4", "space_group": "P2_1", "property": "relaxed structure and ground state", "method": {"name": "r²SCAN+D3", "program": "dft", "in_general": "The crystal is relaxed with density functional theory in a plane-wave PAW code, using r²SCAN+D3, with spin. That is r²SCAN, a meta-GGA functional, with the D3(BJ) correction for dispersion forces. DFT starts from a learned potential's guess (PET-MAD or PET-OMat) where that lies near the starting structure, and from the starting structure too where the guess goes far. A few collinear magnetic orders are tried wherever a moment survives, and the relaxation keeps the starting symmetry unless such an order lowers it. All this is at 0 K, for perfectly ordered crystals, without zero-point energy, spin–orbit coupling or a Hubbard U. D3 adds an attraction between pairs of atoms, whose strength goes by their elements and their numbers of neighbours. It is used with Becke–Johnson damping and without its three-body term. D4 has one, but its pair terms differ too, since they depend on charges and have other fitted numbers. In the binding between layers, chains or molecules, that difference outweighed the triples in about half of 38 crystals that we compared. For some elements the pairs' strength can change abruptly with the number of neighbours, which put steps of up to 75 meV per atom in the energies of their measured crystals as we scaled the cells. Such steps turned up with Cr, Mn, Fe, Co, Ni, Ge, Mo, Tc, Ru, Pd, In, Sn, W, Re, Tl and Pb, though seldom with some of them."}, "structure": {"cell": {"a": 7.425, "b": 16.843, "c": 7.775, "beta": 105.03}, "sites": [["Sr", "2a", 0.1578, 0, 0.1634], ["Sr", "2a", 0.1541, 0.67, 0.6603], ["Sr", "2a", 0.1685, 0.3348, 0.6652], ["Sr", "2a", 0.1815, 0.6799, 0.1678], ["Sr", "2a", 0.2181, 0.0194, 0.6839], ["Sr", "2a", 0.2333, 0.3543, 0.183], ["Mg", "2a", 0.3256, 0.8597, 0.4562], ["Mg", "2a", 0.3248, 0.8571, 0.9555], ["Mg", "2a", 0.3323, 0.1938, 0.9602], ["Mg", "2a", 0.3386, 0.1927, 0.4554], ["Mg", "2a", 0.3378, 0.5244, 0.462], ["Mg", "2a", 0.3428, 0.525, 0.9582], ["F", "2a", 0.0878, 0.9201, 0.8698], ["F", "2a", 0.0947, 0.5836, 0.386], ["F", "2a", 0.0976, 0.9252, 0.4299], ["F", "2a", 0.1009, 0.2595, 0.929], ["F", "2a", 0.1126, 0.2598, 0.3729], ["F", "2a", 0.1117, 0.5889, 0.913], ["F", "2a", 0.1591, 0.7656, 0.4274], ["F", "2a", 0.1711, 0.1002, 0.4001], ["F", "2a", 0.1718, 0.4334, 0.9028], ["F", "2a", 0.1764, 0.0993, 0.9397], ["F", "2a", 0.2133, 0.4253, 0.4462], ["F", "2a", 0.2091, 0.7558, 0.9096], ["F", "2a", 0.2737, 0.1901, 0.6918], ["F", "2a", 0.274, 0.8586, 0.1936], ["F", "2a", 0.339, 0.5466, 0.7103], ["F", "2a", 0.3519, 0.5067, 0.2124], ["F", "2a", 0.3834, 0.8702, 0.7196], ["F", "2a", 0.3888, 0.2072, 0.2204], ["F", "2a", 0.4202, 0.9723, 0.455], ["F", "2a", 0.423, 0.968, 0.0056], ["F", "2a", 0.4318, 0.3055, 0.9485], ["F", "2a", 0.4336, 0.6341, 0.4459], ["F", "2a", 0.4521, 0.298, 0.5267], ["F", "2a", 0.4524, 0.6298, 0.0396]], "relaxed_in": "r²SCAN+D3", "starting_structure": "a measured one from the Crystallography Open Database", "before_relaxation": {"space_group": "P2_1", "cell": {"a": 7.493, "b": 16.925, "c": 7.825, "beta": 105.04}, "sites": [["Sr", "2a", 0.1619, 0, 0.1651], ["Sr", "2a", 0.1635, 0.6701, 0.6649], ["Sr", "2a", 0.1692, 0.3342, 0.6655], ["Sr", "2a", 0.1836, 0.6773, 0.1689], ["Sr", "2a", 0.2084, 0.0159, 0.6802], ["Sr", "2a", 0.2217, 0.3509, 0.1805], ["Mg", "2a", 0.329, 0.8571, 0.4579], ["Mg", "2a", 0.3296, 0.8553, 0.9568], ["Mg", "2a", 0.3317, 0.1908, 0.9597], ["Mg", "2a", 0.3367, 0.1904, 0.4568], ["Mg", "2a", 0.3366, 0.5228, 0.4621], ["Mg", "2a", 0.3408, 0.523, 0.9577], ["F", "2a", 0.0934, 0.9186, 0.8749], ["F", "2a", 0.0952, 0.5835, 0.3906], ["F", "2a", 0.0993, 0.922, 0.4246], ["F", "2a", 0.1006, 0.2561, 0.9221], ["F", "2a", 0.1079, 0.2565, 0.3804], ["F", "2a", 0.1103, 0.5874, 0.9095], ["F", "2a", 0.1631, 0.7637, 0.4274], ["F", "2a", 0.1717, 0.0972, 0.4035], ["F", "2a", 0.1715, 0.4314, 0.9036], ["F", "2a", 0.1778, 0.0958, 0.9344], ["F", "2a", 0.2035, 0.4248, 0.4416], ["F", "2a", 0.2036, 0.7564, 0.9114], ["F", "2a", 0.2838, 0.1893, 0.6962], ["F", "2a", 0.2872, 0.8586, 0.1963], ["F", "2a", 0.3337, 0.5418, 0.7102], ["F", "2a", 0.3437, 0.5101, 0.2099], ["F", "2a", 0.3753, 0.867, 0.719], ["F", "2a", 0.3776, 0.2042, 0.2174], ["F", "2a", 0.4252, 0.97, 0.4613], ["F", "2a", 0.4286, 0.966, 0.0008], ["F", "2a", 0.4302, 0.3029, 0.9537], ["F", "2a", 0.4351, 0.6329, 0.4534], ["F", "2a", 0.4467, 0.297, 0.5192], ["F", "2a", 0.4481, 0.6293, 0.0251]]}}, "values": {"volume_Å3_per_atom": 13.04, "density_g_per_cm3": 3.99, "formation_energy_eV_per_atom": -4.054, "band_gap_eV": 7.77, "least_direct_gap_eV": 7.77, "magnetic_order": "none"}, "measured": ["Measured at 298 K: a = 7.493 Å, b = 16.925 Å, c = 7.825 Å and β = 105.04° (Ishizawa et al., Acta Crystallographica C, 2001; COD 2012071). The relaxed volume is 2.0% smaller. In the measured cell, the relaxed fractional coordinates put every atom within 0.12 Å of its measured place."], "notes_on_the_results": {"notes": ["Relaxed SrMgF₄: space group P2_1, 72 atoms in the primitive cell, 13.04 Å³ per atom, 3.99 g/cm³", "Neighbours: Sr1 and Sr3 have 9 F at 2.37 to 2.67 Å. Sr2 has 10 F (7 at 2.37 to 2.62 and 3 at 3.04 to 3.34 Å) [1 more F at 3.63 Å]. Sr4 and Sr5 have 10 F at 2.43 to 3.16 Å [more F from 3.37 Å]. Sr6 has 10 F at 2.41 to 2.90 Å. Mg1, Mg2, Mg3, Mg4, Mg5 and Mg6 have 6 F at 1.90 to 2.03 Å [MgF₆ octahedron, angles 76 to 102°]. F1, F2, F3, F4, F5, F6, F7, F8 and F9 have 1 Mg at 1.97 to 2.01 Å and 3 Sr at 2.43 to 2.62 Å. F10 has 1 Mg at 1.95 Å and 3 Sr (1 at 2.44, 1 at 2.49 and 1 at 2.91 Å). F11 and F12 have 1 Mg at 1.90 Å and 2 Sr at 2.37 to 2.43 Å. F13, F14 and F22 have 2 Mg at 1.94 to 2.02 Å (137 to 159° apart) and 2 Sr (1 at 2.52 to 2.58 and 1 at 2.90 to 3.08 Å). F15 and F24 have 2 Mg at 1.93 to 1.98 Å (141 to 158° apart) and 1 Sr at 2.47 to 2.61 Å. F16 has 2 Mg at 1.98 and 1.99 Å (162° apart) and 3 Sr (1 at 2.70, 1 at 3.09 and 1 at 3.16 Å). F17, F19, F20, F21 and F23 have 2 Mg at 1.93 to 2.03 Å (134 to 153° apart) and 2 Sr at 2.59 to 2.90 Å. F18 has 2 Mg at 1.97 Å (154° apart) and 2 Sr at 2.72 and 3.34 Å. The shortest Sr–Mg distance is 3.29 Å, Mg–Mg 3.66 Å and Sr–Sr 3.88 Å.", "Formation energy: −4.054 eV per atom, from fcc Sr (space group Fm-3m, ferromagnetic in r²SCAN+D3, unlike the real metal; the moments lower it by about 8 meV per atom), hcp Mg (space group P6_3/mmc) and F₂ molecules.", "Magnetism: no moments survive from a start with parallel spins.", "Band gap (r²SCAN+D3): 7.77 eV, direct, at Γ."]}, "run_times": {"this_calculation": ["The learned potential PET-MAD, first guess at the structure, which DFT may not use (72 atoms): 14 s on 4 vCPUs (Intel Xeon).", "r²SCAN+D3 single point, 2 runs (72 atoms): 49 s (12 k-points, spin-polarised) and 55 s (48 k-points) on 16 vCPUs (AMD EPYC).", "r²SCAN+D3 relaxation (72 atoms, 12 k-points, 4 steps): 72 s on 16 vCPUs (Intel Xeon).", "r²SCAN+D3 single point with band energies, 2 runs (72 atoms, 12 k-points): 48 s (bands at 5 k-points) and 76 s (bands at 42 k-points) on 16 vCPUs.", "s-dftd3, D3 dispersion energies at several volumes (72 atoms): 2 s on 4 vCPUs (AMD EPYC).", "Together these used 81 vCPU-minutes."]}}